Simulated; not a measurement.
{"formula": "BaSrCaSeO6", "space_group": "F-43m", "property": "Pockels effect", "method": {"name": "r²SCAN perturbation theory for χ⁽²⁾, the Raman tensors, the Born charges and the vibrations at Γ, in a clamped cell at 0 K and at low optical frequency", "program": "The DFT code, with our own scripts for combining those by Veithen, Gonze and Ghosez's formula", "known_error": "In our tests on ten bulk crystals with gaps over 1.5 eV in r²SCAN, a main entry was typically 16% from the measured one and 0.6 to 1.3 times it, but three or four times off against films of AlN and GaN, and other entries were rougher."}, "notes": ["r is in Voigt's notation, with x, y and z along a, b and c. Symmetry gives the entries that aren't listed, and all change sign in the inverted crystal.", "Each largest value is over all polarisations of the light and directions of the field. The field's sense, which isn't given, is the one that makes r positive, and its parts' signs follow that.", "A field E changes the refractive index n by −n³rE/2.", "A direction in square brackets is a lattice vector's.", "The remaining notes are on the crystal's structure and ground state.", "The gap in r²SCAN is typically 20 to 30% too narrow, by our tests."], "caution": "The crystal's structure or ground state is in some doubt; see the notes after the results.", "values": {"largest_r_pm_per_V": 0.73, "largest_n3r_pm_per_V": 5.24, "largest_n3r_over_the_permittivity_along_the_field_pm_per_V": 0.28, "of_the_largest_r": {"light_polarised": "along [111]", "field": "along [111]", "electrons_part_pm_per_V": -0.18, "ions_part_pm_per_V": 0.9, "clamped_permittivity_along_the_field": 18.6, "vibrations_that_give_most": [{"frequency_cm-1": 100, "part_pm_per_V": 1.9, "kinetic_energy": "78% on Sr and 10% on O"}, {"frequency_cm-1": 142, "part_pm_per_V": -0.7, "kinetic_energy": "63% on Ba, 18% on O and 14% on Se"}]}, "r_pm_per_V": {"r41": -0.63}, "electrons_parts_pm_per_V": {"r41": 0.15}, "ions_parts_pm_per_V": {"r41": -0.78}, "refractive_index": 1.931}, "structure": {"cell": {"a": 8.111}, "sites": [["Ba", "4a", 0, 0, 0], ["Sr", "4b", 0.5, 0.5, 0.5], ["Ca", "4c", 0.25, 0.25, 0.25], ["Se", "4d", 0.75, 0.75, 0.75], ["O", "24g", 0.5273, 0.25, 0.25]], "relaxed_in": "r²SCAN", "starting_structure": "a calculated one from the Materials Project"}, "ground_state": {"method": "r²SCAN", "program": "dft", "energy_above_hull_meV_per_atom": 10, "magnetic_order": "none"}, "notes_on_the_results": {"notes": ["The electrons' response keeps r²SCAN's own gap, which is about 3.3 eV on its k-mesh, though a mesh can miss the band edges. The cell is clamped, as above its acoustic resonances, so the part that a piezoelectric strain adds is left out.", "The product n³r is largest for about the same light and field as r.", "The ratio of n³r to the clamped permittivity along the field is largest for about the same light and field as r.", "The remaining notes are on the crystal's structure and ground state.", "Learned potentials relaxed some other structures of this formula and put them higher, and DFT didn't calculate them, so one may still be lower."]}, "run_times": {"this_property": ["r²SCAN DFPT Raman tensors and χ⁽²⁾ with their ground state (10 atoms, 3×3×3 k-mesh, 4×4×4 k-mesh for the density and further k-points of its own for the field's response): 21 s on 16 vCPUs (AMD EPYC).", "r²SCAN DFPT Γ-point phonons, permittivity and Born charges with their ground state (10 atoms, 4×4×4 k-mesh, further k-points of its own for the field's response): 39 s on 4 vCPUs (AMD EPYC).", "Together these used 8.2 vCPU-minutes."]}}